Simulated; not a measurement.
{"formula": "Cu2SnS3", "space_group": "Cc", "property": "an insulator's band gap by Slater's half-occupation idea, a semilocal stand-in for GW", "method": {"name": "the DFT-1/2 method, starting from the crystal as relaxed in r²SCAN", "program": "VASP 6.6.1; Quantum ESPRESSO 7.5 for the free atoms' tabulated potentials", "run_in": "PBEsol-1/2", "in_general": "Ferreira, Marques and Teles's method (2008) adds to PBEsol the change in an atom's potential on losing half an electron, cut off to give the widest gap. It is self-consistent, without spin–orbit coupling. Quantum ESPRESSO's atomic code gives that change in the potential, and VASP the levels. Our own scripts trim the change, add it to the PAW data, choose the shells and radii, and find the band edges.", "caveats": ["The compounds of copper(I) that we compared with measurement have much Cu d at the top too. On average the gaps of three halides and an oxide came out 0.9 eV too narrow, and those of six chalcopyrites with S, Se or Te 0.3 eV.", "Its base functional and its rule for d shells were kept here partly because the alternatives overshot measured gaps further, and this crystal may have been among those compared."]}, "notes": ["In plain PBEsol, the valence top's projection on the atoms' orbitals is 57% Cu d and 36% S p. Half an electron was taken from each of Cu 3d and S 3p."], "caution": "Some of these results are doubtful; see the notes after them.", "structure": {"cell": {"a": 6.642, "b": 11.502, "c": 6.665, "beta": 109.64}, "sites": [["Cu", "4a", 0, 0.0819, 0], ["Cu", "4a", 0.0098, 0.2477, 0.4995], ["Sn", "4a", 0.0211, 0.4072, 0.0168], ["S", "4a", 0.371, 0.0904, 0.1171], ["S", "4a", 0.3756, 0.2606, 0.6352], ["S", "4a", 0.4062, 0.4155, 0.1353]], "relaxed_in": "r²SCAN", "starting_structure": "a measured one from the Crystallography Open Database"}, "values": {"band_gap_in_PBEsol-1/2_in_eV": 0.33, "excess_of_the_least_direct_gap_over_the_band_gap_in_PBEsol-1/2_in_eV": 0}, "notes_on_the_results": {"notes": ["Band gap in PBEsol-1/2, by VASP, on the structure that r²SCAN gave: 0.33 eV, direct, at Γ. The crystal's ground state gave it no gap, and this method can open one in a real semimetal too, since it overshoots most semiconductors' gaps and leaves out spin–orbit coupling. In our tests it gave two of four real semimetals about 0.6 eV.", "The radii were scanned on a coarser k-mesh, where plain PBEsol gives no gap. With Cu 3d's potential cut off at 1.20, 1.41 and 1.65 Å, the gap is 0.32, 0.33 and 0.32 eV, against 0.02 without it, so 1.37 Å was taken, at the peak of a curve through those. With S 3p's potential cut off at 1.77, 2.07 and 2.42 Å, the gap is 0.27, 0.33 and 0.26 eV, against 0.05 without it, so 2.05 Å was taken, at the peak of a curve through those.", "With the correction, the projection is 58% Cu d and 37% S p at the valence top, and 34% Sn s, 30% S p and 22% S s at the conduction bottom. The compounds of copper(I) that we compared with measurement have much Cu d at the top too. On average the gaps of three halides and an oxide came out 0.9 eV too narrow, and those of six chalcopyrites with S, Se or Te 0.3 eV.", "Band gap in r²SCAN itself, by our DFT code in the ground state: none, or under 0.05 eV, as the valence and conduction bands touch or nearly do. The valence bands' top is at a point near k = (0, 0.15, 0), and the conduction bands' bottom at Γ. Here k is in the reciprocal axes of the conventional cell."], "on_the_method": {"caveats": ["The crystal's ground state gave it no gap, and this method can open one in a real semimetal too, since it overshoots most semiconductors' gaps and leaves out spin–orbit coupling. In our tests it gave two of four real semimetals about 0.6 eV."]}}, "run_times": {"this_calculation": ["VASP, PBEsol-1/2 ground state and band-edge search, with the coarser runs that choose the correction (12 atoms, 96 k-points): 8.1 min on 16 vCPUs (Intel Xeon)."]}}